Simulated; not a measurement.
{"formula": "CuPdCl4", "space_group": "C2/m", "property": "electric field gradients and quadrupole couplings", "method": {"name": "r²SCAN+U+rVV10 (U = 3 eV on Cu)", "program": "dft", "known_error": "In our tests on 74 crystals, none a known magnet or with a U, 83 quadrupole couplings lay typically 10% from the measured ones, but small ones can be far off, and in four salts with nearly degenerate d orbitals Fe's Mössbauer splittings were mostly 1.6 to 3 times too large."}, "notes": ["The gradients are for atoms at rest. Vzz is the tensor's principal value of largest size. A coupling is the size of eQVzz/h, for the isotope's tabulated quadrupole moment Q (Stone, IAEA, INDC(NDS)-0833, 2021). A site's number counts its element's sites in the structure's order.", "The gradients are those of the magnetic state, whose order, uneven filling of the orbitals or slight distortion can give a site a gradient or an asymmetry that the structure's symmetry forbids. Where it makes a site's atoms differ, the largest is given. An NQR line leaves out the hyperfine field of that order, which would split it.", "The remaining notes are on the crystal's structure and ground state.", "In our tests on five chlorides and bromides, the gap in r²SCAN with a U was up to 1.5 eV too narrow.", "r²SCAN+U+rVV10 can choose the wrong magnetic order, or give one to a crystal that really has none.", "Where Cu is beyond divalent, the gap and the moments can be false: r²SCAN with a U gave both to LaCuO₃, whose films are paramagnetic metals (Wang et al., arXiv:2504.07369, 2025)."], "caution": "The crystal's structure or ground state is in some doubt; see the notes after the results.", "structure": {"cell": {"a": 7.356, "b": 6.588, "c": 6.658, "beta": 116.74}, "sites": [["Cu", "2a", 0, 0, 0], ["Pd", "2c", 0, 0, 0.5], ["Cl", "4i", 0.2372, 0, 0.3635], ["Cl", "4i", 0.239, 0, 0.8725]], "relaxed_in": "r²SCAN+U+rVV10 (U = 3 eV on Cu)", "starting_structure": "a calculated one from the Alexandria database"}, "values": {"sites": {"Cu": {"Vzz_1e21_V_per_m2": -9.87, "asymmetry": 0.08, "Vzz_axis": "along b", "isotope": "63Cu", "quadrupole_coupling_size_MHz": 52.5, "highest_NQR_line_MHz": 26.3}, "Pd": {"Vzz_1e21_V_per_m2": null}, "Cl1": {"Vzz_1e21_V_per_m2": -16.3, "asymmetry": 0.45, "isotope": "35Cl", "quadrupole_coupling_size_MHz": 32.2, "highest_NQR_line_MHz": 16.7}, "Cl2": {"Vzz_1e21_V_per_m2": -15.9, "asymmetry": 0.45, "isotope": "35Cl", "quadrupole_coupling_size_MHz": 31.5, "highest_NQR_line_MHz": 16.3}}}, "ground_state": {"method": "r²SCAN+U+rVV10", "program": "dft", "energy_above_hull_meV_per_atom": 54, "magnetic_order": "antiferromagnetic"}, "notes_on_the_results": {"notes": ["In 10²¹ V/m², Vzz comes out as −23.5 (asymmetry 0.06) at Pd. That isn't given as a value, since it's what is left of large parts that cancel, on which our codes have disagreed.", "By Löwdin's projections, Cu's d orbitals hold 9.42 electrons, and dxy + dx²−y² − (dxz + dyz)/2 − dz² is −0.52, with z along the axis of Vzz. These counts move charge from anions to cations, so they compare only between sites with like neighbours, and to about 0.03 electron. A positive imbalance makes Vzz more positive, but uneven p orbitals, which aren't counted, often outweigh it.", "The remaining notes are on the crystal's structure and ground state.", "The electrons with a U may settle in several states, and this is the lowest that a search found in this cell."]}, "run_times": {"this_property": ["r²SCAN+U+rVV10 single point with electric field gradients (12 atoms, 150 k-points, spin-polarised): 45 s on 16 vCPUs (Intel Xeon).", "r²SCAN+U+rVV10 single point (12 atoms, 150 k-points, spin-polarised): 45 s on 16 vCPUs (Intel Xeon).", "Together these used 24 vCPU-minutes."]}}